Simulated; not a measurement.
{"formula": "Rb3Ce3MgSe8", "space_group": "R-3m", "property": "band gap", "method": {"name": "HSE06, without phonons or spin–orbit coupling", "program": "The DFT code, with its own PAW data", "known_error": "We have no test on such magnets, and in our tests on 44 magnetic insulators of 3d metals HSE06 missed the measured gap by 0.7 eV on average."}, "notes": ["The remaining notes are on the crystal's structure and ground state.", "r²SCAN leaves the 4f electron of trivalent Ce at the Fermi level, which can make an insulator a metal. A partly filled 4f shell has several states in r²SCAN, and a calculation can end in one that is up to 0.1 eV per atom above the lowest.", "r²SCAN+rVV10 can give a metal moments that are too large, or that the real one lacks, and can choose the wrong order."], "caution": "The crystal's structure or ground state is in some doubt; see the notes after the results.", "structure": {"cell": {"a": 8.407, "c": 23.943}, "sites": [["Rb", "9d", 0.5, 0, 0.5], ["Ce", "9e", 0.5, 0, 0], ["Mg", "3a", 0, 0, 0], ["Se", "6c", 0, 0, 0.2661], ["Se", "18h", 0.1642, 0.8358, 0.0633]], "relaxed_in": "r²SCAN+rVV10", "starting_structure": "a calculated one from the Alexandria database"}, "values": {"band_gap_eV": 1.43, "gap_type": null, "least_direct_gap_eV": null, "sizes_of_the_largest_moments_within_atomic_spheres_μB": {"Ce": 1.0}}, "ground_state": {"method": "r²SCAN+rVV10", "program": "dft", "energy_above_hull_meV_per_atom": 66, "band_gap_eV": 0.0, "magnetic_order": "ferromagnetic", "kind_of_order_is_decided_in_this_method": false}, "notes_on_the_results": {"notes": ["By itself the majority spin has a gap of 1.43 eV, and the minority spin one of 1.67.", "The band edges were sought over the whole zone, but the least direct gap wasn't.", "HSE06's state is the lowest that the DFT code found in a search among other orbitals, spin states and valences, in the ground state's cell and magnetic order.", "It lies 17 meV per atom below the state that HSE06 reaches without a search, which has no gap.", "That search began from unequal moments on like atoms, after one from the ground state's moments had ended higher.", "Atoms of Ce whose moments are alike in size in r²SCAN+rVV10, at about 0.42 μB, have from 0.00 to 1.00 μB in it.", "Its electrons have less symmetry than the structure, which wasn't relaxed in that state.", "A distortion would probably widen the gap.", "Another start gave a gap of 1.28 eV on the k-mesh, and ended only 1.9 meV per atom higher, so the result hangs on a very small difference in energy.", "The search can miss a lower state, and doesn't try orders of the charges or orbitals that need a larger cell.", "The gap is from a k-mesh of 50 points, and changes by under 1% on one of 147.", "The structure was relaxed as a metal's, since r²SCAN+rVV10 leaves it no gap.", "The remaining notes are on the crystal's structure and ground state.", "The magnetic order is undecided, since the lowest states are too close to rank with confidence.", "The ground state's Fermi level lies less than 0.1 eV above a gap of about 0.7 eV, with 1 electron between them for every 15 atoms, and less than 0.1 eV below a gap of about 0.4 eV, with 2 holes between them for every 15 atoms."]}, "run_times": {"this_property": ["HSE06 single point (15 atoms, 50 k-points, spin-polarised): 36 s on 16 vCPUs (Intel Xeon).", "HSE06 first search for a lower state of the electrons (15 atoms, 50 k-points, spin-polarised): 16 min on 16 vCPUs (Intel Xeon).", "HSE06 single point from unequal moments, 2 runs (15 atoms, 50 k-points, spin-polarised): 2.1 to 2.8 min each on 16 vCPUs (Intel Xeon).", "HSE06 search for a lower state of the electrons (15 atoms, 50 k-points, spin-polarised): 32 min on 16 vCPUs (Intel Xeon).", "HSE06 single point with a search for the band edges (15 atoms, 50 k-points, spin-polarised): 79 s on 16 vCPUs (Intel Xeon).", "HSE06 single point with a search for the band edges, on a denser k-mesh (15 atoms, 147 k-points, spin-polarised): 5.0 min on 16 vCPUs (Intel Xeon).", "Together these used 16 vCPU-hours."]}}